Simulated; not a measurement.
{"formula": "La4CoZn3", "space_group": "P4/mmm", "property": "magnetic moments under pressure", "method": {"name": "r²SCAN, from cells of slightly less and more volume with the shape and atoms relaxed, at 0 K", "program": "dft", "known_error": "In our tests of r²SCAN on three strongly magnetic metals, the net moment's fall with pressure was within 12% of the measured one in two of them, but three times too small in YFe₂, and in 29 crystals whose d ln m/d ln V was 1 or more, another meta-GGA found no magnetic order in half, and typically differed by a factor of two in the rest."}, "notes": ["The remaining notes are on the crystal's structure and ground state.", "r²SCAN puts the magnetic metals Cr, Fe and Co too low in energy beside many of their compounds, so one that has been made can seem unstable, most of all where that element is among its competing phases.", "r²SCAN can give a metal moments that are too large, or that the real one lacks, and can choose the wrong order."], "values": {"log_moment_slope_with_log_volume": 1.6, "hydrostatic_bulk_modulus_GPa": 50.0}, "structure": {"cell": {"a": 3.695, "c": 15.022}, "sites": [["La", "2g", 0, 0, 0.115], ["La", "2g", 0, 0, 0.3732], ["Co", "1c", 0.5, 0.5, 0], ["Zn", "1d", 0.5, 0.5, 0.5], ["Zn", "2h", 0.5, 0.5, 0.2455]], "relaxed_in": "r²SCAN", "starting_structure": "a calculated one from the Alexandria database"}, "ground_state": {"method": "r²SCAN", "program": "dft", "energy_above_hull_meV_per_atom": 34, "magnetic_order": "ferromagnetic"}, "notes_on_the_results": {"notes": ["With 2% less and more volume (steps of 0.02 in ln V), and the shape and atoms relaxed, in the same magnetic order, the pressure changes by +1.04 and −0.96 GPa, which is a bulk modulus of 50.0 GPa. Each 1% of volume changes a by 0.34% and c by 0.32%.", "The integral of the spin density's size, which is 0.36 μB per atom, changes by −3.18% when squeezed and by +3.24% when stretched, so d ln m/d ln V is 1.60. The net moment changes by −0.026 and +0.020 μB per formula unit."]}, "run_times": {"this_property": ["r²SCAN relaxation in a fixed cell, 5 runs (8 atoms, 484 k-points, spin-polarised): from 26 s to 69 s (both of those: 3 steps) on 16 vCPUs, summing to 3.5 min."]}}